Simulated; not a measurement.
{"material": "amorphous Zn₇₀Sn₃₀ oxide", "nominal_atomic_percent": {"O": 56.52, "Sn": 13.04, "Zn": 30.43}, "how_its_cells_were_made": "The learned potential PET-MAD-S 1.6 cooled 6 melts of about 100 atoms (starting temperature 3100 to 3500 K) at 68 to 670 K/ps, with its pressure corrected to DFT's, to 45% of their starting temperature, and then to 300 K in a few ps. VASP, in r²SCAN+rVV10 without spin, then relaxed each glass's atoms and volume at 0 K. Springs kept the hot anions from pairing. So fast a quench leaves more disorder than a real glass has, and the composition may really crystallise or unmix.", "cell": "Number 2 of 6. One cell's values scatter about the glass's.", "atoms_in_the_cell": {"O": 57, "Sn": 13, "Zn": 31}, "structure": {"method": "A learned potential's quench, last relaxed in r²SCAN+rVV10 by our DFT code.", "cubic_cell_side_angstrom": 10.682, "positions_angstrom": {"O": [[5.97, 1.62, 3.78], [1.84, 8.15, 1.26], [7.24, 9.46, 8.71], [10.6, 2.79, 10.28], [8.49, 2.37, 2.41], [4.26, 10.41, 8.67], [8.68, 4.79, 10.21], [0.36, 5.55, 8.24], [7.73, 10.23, 2.86], [5.69, 1.5, 0.82], [3.17, 4.83, 5.81], [3.7, 2.73, 9.89], [6.7, 7.0, 2.48], [3.89, 7.14, 2.98], [10.3, 8.76, 6.52], [4.63, 8.14, 0.11], [7.14, 0.55, 6.12], [0.27, 3.57, 3.84], [6.81, 6.57, 10.03], [2.55, 1.96, 4.6], [1.32, 5.96, 0.08], [9.51, 5.06, 1.77], [8.76, 3.7, 7.7], [2.93, 10.67, 0.92], [4.66, 9.96, 5.78], [10.46, 9.77, 1.28], [0.68, 2.71, 6.85], [8.14, 6.79, 7.7], [2.23, 8.34, 8.75], [1.45, 5.84, 3.26], [5.43, 4.18, 4.27], [5.77, 6.86, 5.3], [1.13, 0.38, 9.58], [10.23, 8.32, 9.2], [8.47, 2.69, 5.0], [5.07, 7.81, 7.8], [3.04, 7.54, 5.96], [8.17, 5.24, 4.15], [3.67, 2.71, 2.26], [8.59, 1.09, 0.05], [6.69, 4.21, 1.72], [10.27, 0.25, 4.82], [5.98, 4.14, 9.84], [6.01, 4.68, 7.25], [9.65, 7.59, 3.58], [4.17, 2.32, 6.83], [0.59, 1.44, 2.25], [1.82, 9.46, 4.04], [3.78, 5.47, 8.51], [7.56, 8.85, 5.27], [6.47, 1.9, 8.26], [9.57, 0.44, 7.94], [8.86, 7.64, 0.72], [4.92, 9.76, 3.09], [10.67, 5.89, 5.56], [4.08, 5.29, 0.91], [1.94, 10.35, 6.94]], "Sn": [[3.49, 9.08, 7.26], [2.54, 6.32, 1.68], [10.12, 5.49, 3.62], [7.79, 5.95, 1.1], [7.52, 5.08, 8.6], [4.93, 3.4, 0.82], [6.39, 10.37, 4.42], [7.17, 3.48, 3.65], [10.58, 0.88, 0.42], [9.89, 1.89, 3.8], [4.9, 3.31, 8.37], [0.45, 9.74, 8.15], [4.54, 6.06, 6.64]], "Zn": [[5.33, 0.68, 7.12], [3.09, 0.93, 9.84], [10.06, 6.98, 7.32], [2.89, 9.0, 10.52], [4.87, 6.25, 10.01], [5.56, 9.09, 9.45], [8.85, 3.21, 0.68], [1.88, 2.85, 2.94], [7.71, 2.37, 6.74], [7.31, 0.89, 1.57], [7.64, 7.12, 4.35], [0.13, 7.82, 0.33], [1.64, 0.41, 5.19], [6.82, 8.1, 6.9], [2.42, 3.06, 6.3], [10.68, 4.77, 10.04], [0.11, 8.73, 4.63], [4.35, 2.58, 4.39], [1.57, 9.93, 2.2], [5.26, 5.93, 3.6], [1.9, 6.1, 5.18], [8.88, 10.25, 6.18], [8.29, 8.05, 9.51], [4.35, 0.72, 2.04], [10.4, 4.35, 6.72], [7.79, 0.61, 9.01], [3.61, 8.67, 4.28], [10.41, 2.21, 8.38], [8.94, 8.89, 2.25], [5.29, 8.23, 1.92], [2.03, 6.29, 8.87]]}}, "density": {"method": "The volume that VASP's r²SCAN+rVV10 gave after the learned potential's quench.", "known_error": "It was 4% from the measured density (root mean square) in 45 oxide glasses and dense films.", "g_per_cm3": 6.11}, "thermal_conductivity": {"method": "Calculated by the harmonic theory of Allen and Feldman, in r²SCAN+rVV10 without spin, by our plane-wave PAW DFT code. That relaxed the cell's atoms again at its volume, to 0.003 eV/Å, and found its force constants by perturbation theory, at 500 eV and Γ. They were interpolated to 4×4×4 wavevectors, with the long-ranged forces of the Born charges. A mode's diffusivity sums its couplings to the others by the heat flux, and we gave that sum's delta function a Gaussian's standard deviation of 0.95 meV, which is four spacings of the lower half of the modes. The modes have Bose–Einstein statistics, and the structure is frozen at every temperature. Anharmonicity, the long free paths of sound waves, any electrons' heat and a film's interfaces are left out.", "known_error": "It usually reads low, and it failed its check on films. For about 55 bulk oxide glasses at room temperature, it gave a median 0.8 of the measured value, and 0.65 to 1.1 for eight in ten. About a quarter of those were measured as diffusivities, which we multiplied by our own heat capacities. For 19 oxide and nitride films the median was 0.8 too, but that range was 0.5 to 1.6, and it predicted the changes between one laboratory's films no better than assuming none. In–Zn and In–Ga–Zn oxides read 0.45 to 0.75, and no oxide of Hf or Zr could be checked. Other temperatures are nearly unchecked, and the cold values can be much lower still, as Si₃N₄'s was at 100 K.", "at_300_k_w_per_m_k": 0.843, "along_x_y_and_z_at_300_k_w_per_m_k": [0.88, 0.815, 0.833], "by_temperature_w_per_m_k": {"100 K": 0.477, "150 K": 0.624, "200 K": 0.725, "250 K": 0.795, "300 K": 0.843, "400 K": 0.901, "500 K": 0.933, "600 K": 0.951}}, "dielectric_response": {"method": "Perturbation theory in r²SCAN+rVV10 by our DFT code, on a shifted 2×2×2 mesh, with the ions' part from the harmonic modes at Γ. One soft mode can dominate that part in a cell.", "known_error": "These weren't themselves checked against measurements. In 356 oxide cells both constants were a median 2% above those of a method in VASP, whose static constant erred by about 25% against measured oxides. That one was 1.6 to 1.8 times too high for five of nine films with much La or Zr, and only 0.4 to 0.6 of the four highest measured constants, those of Nb₂O₅, SrTa₂O₆, LaLuO₃ and a bismuth borate.", "electronic_dielectric_constant": 4.29, "static_dielectric_constant": 15.9, "mean_born_charges_e": {"O": -2.08, "Sn": 3.96, "Zn": 2.17}}, "notes_on_the_results": {"remarks": ["1 of the 6 melts showed Bragg peaks at first, and ended amorphous only when cooled again, faster."]}, "run_times": ["r²SCAN+rVV10 relaxation, perturbation theory with a field and Allen–Feldman sums in our DFT code (101 atoms): 667 s on 16 vCPUs (AMD EPYC)."]}